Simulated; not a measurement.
{"material": "Si/Si₀.₃₇₅Ge₀.₆₂₅ on Si(001)", "family": "junctions of silicon, germanium and tin", "design": {"substrate": "Si", "face": "001", "first": "Si", "second": "Si0.375Ge0.625"}, "junction": "Si/Si₀.₃₇₅Ge₀.₆₂₅ on Si(001)", "substrate": "Si", "face": "001", "method": "VASP. Each layer is strained to the substrate's lattice and relaxed in r²SCAN+rVV10. Its band edges are HSE06's, plus the shift that spin–orbit coupling gives the valence edge in r²SCAN. A superlattice of the two, relaxed in r²SCAN, lines them up. An alloy's conduction edge is the centre of its lowest unfolded valley. Its valence edge comes from the centre of its cell's three top levels, split again by the standard three-band formula, with its parents' calculated splitting under this strain and the cell's own strength of spin–orbit coupling.", "check_against_measurements": {"summary": "Against 19 measured junctions on (001), the barrier for holes missed by 0.10 eV on average, which passed narrowly. Most were measured by only one laboratory each, 17 have pure silicon as one side, and only three differ in tin, by up to 10%. The four barriers for electrons all join silicon to alloys with at most 35% germanium, so those in germanium-rich or tin alloys are unchecked, as are junctions of germanium with its tin alloys, the (110) face and the gaps.", "properties": {"barrier for holes": {"bar": "met", "least_change_taken_as_resolved": "0.2 eV"}, "barrier for electrons": {"bar": "missed, with only four measured junctions against the six needed, though those were 0.05 eV off on average", "least_change_taken_as_resolved": "0.2 eV"}}}, "limits": "The atoms are at rest and the interfaces abrupt. Each layer is taken as coherent and uniform, whether or not it could be grown so. This method's gaps are mostly too small, by up to about 0.3 eV in cubic III–V compounds, 0.5 in cubic II–VI ones and 0.9 in ZnO, so it can close a narrow gap that is really open. Against the centre of the top levels in cells of 256 atoms, in r²SCAN without spin–orbit coupling, an alloy's valence edge was mostly within 0.04 eV, but up to 0.12 too low in alloys of very unlike anions, whose highest, partly localised level lay up to 0.18 above it. The small cell also mixes the valleys, so the conduction edge can lie 0.3 eV above the cell's lowest level, and is then uncertain by about 0.1.", "definition": "A barrier is the step in energy that a carrier meets in passing from the first layer into the second, as the mean of the superlattice's two interfaces. For electrons it is the second layer's conduction edge less the first's, and for holes the first layer's valence edge less the second's.", "barriers_eV": {"HSE06": {"electrons": 0.226, "holes": -0.602}, "HSE06 with spin–orbit coupling": {"electrons": 0.226, "holes": -0.656}}, "alignment_as_calculated": "of type II, with electrons in the first layer and holes in the second, whose edges lie 0.47 eV apart", "first_layer": {"material": "Si", "cell": "four atoms", "unstrained_a_by_Vegards_law_A": 5.432, "mean_strain_in_plane_percent": 0.0, "strain_along_growth_axis_percent": 0.0, "mean_tensile_stress_in_plane_GPa": 0.0, "mean_bond_lengths_A": {"Si–Si": 2.352}, "band_gap_eV": {"HSE06": 1.138, "HSE06 with spin–orbit coupling": 1.123}, "HSE06_valleys_above_conduction_edge_eV": {"Δ": [-0.0, -0.0, 0.0], "X": [0.15, 0.15, 0.15], "L": [1.1, 1.1, 1.1, 1.1], "Γ": [2.18]}, "r2SCAN_splitting_of_top_two_valence_bands_eV": 0.0, "structure_before_relaxing": {"cell_A": [[3.841, 0.0, 0.0], [0.0, 3.841, 0.0], [0.0, 0.0, 5.432]], "symbols": ["Si", "Si", "Si", "Si"], "positions_A": [[0.0, 0.0, 0.679], [1.92, 0.0, 2.037], [1.92, 1.92, 3.395], [0.0, 1.92, 4.753]]}, "structure_after_relaxing": {"cell_A": [[3.841, 0.0, 0.0], [0.0, 3.841, 0.0], [0.0, 0.0, 5.432]], "symbols": ["Si", "Si", "Si", "Si"], "positions_A": [[0.0, 0.0, 0.679], [1.92, 0.0, 2.037], [1.92, 1.92, 3.395], [0.0, 1.92, 4.753]]}}, "second_layer": {"material": "Si0.375Ge0.625", "cell": "one special quasirandom structure of 32 atoms", "unstrained_a_by_Vegards_law_A": 5.568, "mean_strain_in_plane_percent": -2.44, "strain_along_growth_axis_percent": 1.58, "mean_tensile_stress_in_plane_GPa": -4.0, "mean_bond_lengths_A": {"Ge–Ge": 2.414, "Si–Ge": 2.374, "Si–Si": 2.342}, "band_gap_eV": {"HSE06": 0.762, "HSE06 with spin–orbit coupling": 0.693}, "HSE06_valleys_above_conduction_edge_eV": {"Δ": [0.0, 0.0, 0.35], "X": [0.14, 0.14, 0.43], "L": [0.5, 0.47, 0.49, 0.51], "Γ": [1.54]}, "splitting_of_top_two_valence_bands_from_its_parents_under_this_strain_eV": 0.109, "small_cells_own_highest_level_above_the_valence_edge_eV": 0.002, "structure_before_relaxing": {"cell_A": [[7.682, 0.0, 0.0], [0.0, 7.682, 0.0], [0.0, 0.0, 11.398]], "symbols": ["Si", "Ge", "Ge", "Ge", "Ge", "Ge", "Si", "Ge", "Si", "Ge", "Si", "Ge", "Ge", "Ge", "Ge", "Ge", "Si", "Si", "Si", "Ge", "Ge", "Ge", "Ge", "Si", "Si", "Ge", "Ge", "Si", "Ge", "Si", "Ge", "Si"], "positions_A": [[0.0, 0.0, 0.712], [1.92, 0.0, 2.137], [1.92, 1.92, 3.562], [0.0, 1.92, 4.987], [0.0, 0.0, 6.411], [1.92, 0.0, 7.836], [1.92, 1.92, 9.261], [0.0, 1.92, 10.686], [0.0, 3.841, 0.712], [1.92, 3.841, 2.137], [1.92, 5.762, 3.562], [0.0, 5.762, 4.987], [0.0, 3.841, 6.411], [1.92, 3.841, 7.836], [1.92, 5.762, 9.261], [0.0, 5.762, 10.686], [3.841, 0.0, 0.712], [5.762, 0.0, 2.137], [5.762, 1.92, 3.562], [3.841, 1.92, 4.987], [3.841, 0.0, 6.411], [5.762, 0.0, 7.836], [5.762, 1.92, 9.261], [3.841, 1.92, 10.686], [3.841, 3.841, 0.712], [5.762, 3.841, 2.137], [5.762, 5.762, 3.562], [3.841, 5.762, 4.987], [3.841, 3.841, 6.411], [5.762, 3.841, 7.836], [5.762, 5.762, 9.261], [3.841, 5.762, 10.686]]}, "structure_after_relaxing": {"cell_A": [[7.682, 0.0, 0.0], [0.0, 7.682, 0.0], [0.0, 0.0, 11.312]], "symbols": ["Si", "Ge", "Ge", "Ge", "Ge", "Ge", "Si", "Ge", "Si", "Ge", "Si", "Ge", "Ge", "Ge", "Ge", "Ge", "Si", "Si", "Si", "Ge", "Ge", "Ge", "Ge", "Si", "Si", "Ge", "Ge", "Si", "Ge", "Si", "Ge", "Si"], "positions_A": [[-0.025, 0.002, 0.735], [1.931, -0.03, 2.095], [1.924, 1.925, 3.511], [-0.035, 1.922, 4.915], [0.006, 0.003, 6.367], [1.933, 0.028, 7.812], [1.95, 1.917, 9.237], [0.021, 1.92, 10.632], [0.003, 3.841, 0.717], [1.932, 3.872, 2.091], [1.949, 5.756, 3.531], [0.024, 5.759, 4.922], [-0.025, 3.837, 6.387], [1.932, 3.815, 7.813], [1.946, 5.766, 9.243], [-0.013, 5.763, 10.656], [3.866, 0.004, 0.688], [5.75, 0.023, 2.09], [5.756, 1.897, 3.484], [3.874, 1.922, 4.916], [3.835, -0.024, 6.333], [5.75, -0.008, 7.786], [5.731, 1.946, 9.206], [3.822, 1.92, 10.631], [3.839, 3.838, 0.671], [5.751, 3.815, 2.087], [5.733, 5.786, 3.507], [3.82, 5.758, 4.921], [3.866, 3.864, 6.354], [5.75, 3.848, 7.788], [5.735, 5.735, 9.213], [3.853, 5.763, 10.652]]}}, "superlattice_before_relaxing": {"cell_A": [[7.682, 0.0, 0.0], [0.0, 7.682, 0.0], [0.0, 0.0, 33.264]], "symbols": ["Si", "Si", "Si", "Si", "Si", "Si", "Si", "Si", "Si", "Si", "Si", "Si", "Si", "Si", "Si", "Si", "Si", "Si", "Si", "Si", "Si", "Si", "Si", "Si", "Si", "Si", "Si", "Si", "Si", "Si", "Si", "Si", "Si", "Si", "Si", "Si", "Si", "Si", "Si", "Si", "Si", "Si", "Si", "Si", "Si", "Si", "Si", "Si", "Si", "Ge", "Ge", "Ge", "Ge", "Ge", "Si", "Ge", "Si", "Ge", "Si", "Ge", "Ge", "Ge", "Ge", "Ge", "Si", "Si", "Si", "Ge", "Ge", "Ge", "Ge", "Si", "Si", "Ge", "Ge", "Si", "Ge", "Si", "Ge", "Si", "Si", "Ge", "Ge", "Ge", "Si", "Ge", "Si", "Ge", "Si", "Si", "Si", "Ge", "Si", "Ge", "Ge", "Si"], "positions_A": [[0.0, 0.0, 0.679], [1.92, 0.0, 2.037], [1.92, 1.92, 3.395], [0.0, 1.92, 4.753], [0.0, 0.0, 6.111], [1.92, 0.0, 7.469], [1.92, 1.92, 8.827], [0.0, 1.92, 10.185], [0.0, 0.0, 11.543], [1.92, 0.0, 12.901], [1.92, 1.92, 14.259], [0.0, 1.92, 15.617], [0.0, 3.841, 0.679], [1.92, 3.841, 2.037], [1.92, 5.762, 3.395], [0.0, 5.762, 4.753], [0.0, 3.841, 6.111], [1.92, 3.841, 7.469], [1.92, 5.762, 8.827], [0.0, 5.762, 10.185], [0.0, 3.841, 11.543], [1.92, 3.841, 12.901], [1.92, 5.762, 14.259], [0.0, 5.762, 15.617], [3.841, 0.0, 0.679], [5.762, 0.0, 2.037], [5.762, 1.92, 3.395], [3.841, 1.92, 4.753], [3.841, 0.0, 6.111], [5.762, 0.0, 7.469], [5.762, 1.92, 8.827], [3.841, 1.92, 10.185], [3.841, 0.0, 11.543], [5.762, 0.0, 12.901], [5.762, 1.92, 14.259], [3.841, 1.92, 15.617], [3.841, 3.841, 0.679], [5.762, 3.841, 2.037], [5.762, 5.762, 3.395], [3.841, 5.762, 4.753], [3.841, 3.841, 6.111], [5.762, 3.841, 7.469], [5.762, 5.762, 8.827], [3.841, 5.762, 10.185], [3.841, 3.841, 11.543], [5.762, 3.841, 12.901], [5.762, 5.762, 14.259], [3.841, 5.762, 15.617], [7.657, 0.002, 17.031], [1.931, 7.652, 18.391], [1.924, 1.925, 19.807], [7.647, 1.922, 21.211], [0.006, 0.003, 22.663], [1.933, 0.028, 24.108], [1.95, 1.917, 25.533], [0.021, 1.92, 26.928], [0.003, 3.841, 17.013], [1.932, 3.872, 18.387], [1.949, 5.756, 19.827], [0.024, 5.759, 21.218], [7.657, 3.837, 22.683], [1.932, 3.815, 24.109], [1.946, 5.766, 25.539], [7.669, 5.763, 26.952], [3.866, 0.004, 16.984], [5.75, 0.023, 18.386], [5.756, 1.897, 19.78], [3.874, 1.922, 21.212], [3.835, 7.658, 22.629], [5.75, 7.674, 24.082], [5.731, 1.946, 25.502], [3.822, 1.92, 26.927], [3.839, 3.838, 16.967], [5.751, 3.815, 18.383], [5.733, 5.786, 19.803], [3.82, 5.758, 21.217], [3.866, 3.864, 22.65], [5.75, 3.848, 24.084], [5.735, 5.735, 25.509], [3.853, 5.763, 26.948], [7.657, 0.002, 28.343], [1.931, 7.652, 29.703], [1.924, 1.925, 31.119], [7.647, 1.922, 32.523], [0.003, 3.841, 28.325], [1.932, 3.872, 29.699], [1.949, 5.756, 31.139], [0.024, 5.759, 32.53], [3.866, 0.004, 28.296], [5.75, 0.023, 29.698], [5.756, 1.897, 31.092], [3.874, 1.922, 32.524], [3.839, 3.838, 28.279], [5.751, 3.815, 29.695], [5.733, 5.786, 31.115], [3.82, 5.758, 32.529]]}, "superlattice_after_relaxing": {"cell_A": [[7.682, 0.0, 0.0], [0.0, 7.682, 0.0], [0.0, 0.0, 33.264]], "symbols": ["Si", "Si", "Si", "Si", "Si", "Si", "Si", "Si", "Si", "Si", "Si", "Si", "Si", "Si", "Si", "Si", "Si", "Si", "Si", "Si", "Si", "Si", "Si", "Si", "Si", "Si", "Si", "Si", "Si", "Si", "Si", "Si", "Si", "Si", "Si", "Si", "Si", "Si", "Si", "Si", "Si", "Si", "Si", "Si", "Si", "Si", "Si", "Si", "Si", "Ge", "Ge", "Ge", "Ge", "Ge", "Si", "Ge", "Si", "Ge", "Si", "Ge", "Ge", "Ge", "Ge", "Ge", "Si", "Si", "Si", "Ge", "Ge", "Ge", "Ge", "Si", "Si", "Ge", "Ge", "Si", "Ge", "Si", "Ge", "Si", "Si", "Ge", "Ge", "Ge", "Si", "Ge", "Si", "Ge", "Si", "Si", "Si", "Ge", "Si", "Ge", "Ge", "Si"], "positions_A": [[-0.002, -0.002, 0.689], [1.923, 0.001, 2.032], [1.923, 1.922, 3.389], [-0.001, 1.921, 4.745], [0.001, 0.001, 6.108], [1.921, 0.001, 7.468], [1.921, 1.921, 8.827], [0.002, 1.921, 10.186], [0.001, 0.001, 11.544], [1.92, -0.0, 12.904], [1.918, 1.915, 14.268], [0.002, 1.916, 15.633], [-0.007, 3.842, 0.68], [1.923, 3.839, 2.022], [1.92, 5.759, 3.387], [0.002, 5.761, 4.752], [0.001, 3.839, 6.109], [1.921, 3.84, 7.469], [1.921, 5.761, 8.827], [0.001, 5.761, 10.187], [0.002, 3.841, 11.548], [1.92, 3.842, 12.914], [1.919, 5.768, 14.272], [-0.009, 5.768, 15.621], [3.841, -0.025, 0.675], [5.758, -0.01, 2.034], [5.759, 1.92, 3.384], [3.842, 1.921, 4.749], [3.841, 0.0, 6.109], [5.762, -0.0, 7.468], [5.762, 1.921, 8.828], [3.841, 1.921, 10.187], [3.841, 0.001, 11.546], [5.763, 0.003, 12.903], [5.766, 1.92, 14.268], [3.84, 1.916, 15.621], [3.847, 3.865, 0.666], [5.758, 3.851, 2.033], [5.762, 5.761, 3.401], [3.838, 5.761, 4.752], [3.841, 3.84, 6.11], [5.762, 3.841, 7.468], [5.762, 5.761, 8.828], [3.841, 5.761, 10.188], [3.84, 3.84, 11.549], [5.763, 3.839, 12.904], [5.764, 5.763, 14.255], [3.851, 5.768, 15.618], [7.66, -0.006, 16.994], [1.924, 7.65, 18.376], [1.92, 1.928, 19.79], [7.646, 1.923, 21.203], [0.006, 0.004, 22.66], [1.934, 0.028, 24.107], [1.95, 1.917, 25.536], [0.021, 1.921, 26.934], [-0.0, 3.849, 16.967], [1.925, 3.874, 18.362], [1.945, 5.755, 19.813], [0.025, 5.758, 21.213], [7.656, 3.837, 22.68], [1.933, 3.814, 24.108], [1.946, 5.765, 25.542], [7.668, 5.762, 26.959], [3.865, -0.001, 16.985], [5.759, 0.016, 18.369], [5.761, 1.897, 19.76], [3.876, 1.923, 21.195], [3.835, 7.659, 22.62], [5.748, 7.674, 24.081], [5.73, 1.947, 25.504], [3.821, 1.921, 26.932], [3.843, 3.843, 16.958], [5.76, 3.822, 18.364], [5.736, 5.786, 19.794], [3.819, 5.758, 21.205], [3.866, 3.863, 22.641], [5.748, 3.848, 24.083], [5.733, 5.734, 25.512], [3.853, 5.762, 26.955], [7.656, 0.003, 28.351], [1.933, 7.651, 29.708], [1.926, 1.918, 31.133], [7.649, 1.915, 32.546], [0.003, 3.839, 28.338], [1.933, 3.873, 29.717], [1.952, 5.764, 31.155], [0.02, 5.765, 32.543], [3.867, 0.005, 28.302], [5.748, 0.025, 29.71], [5.754, 1.895, 31.113], [3.872, 1.915, 32.556], [3.838, 3.837, 28.289], [5.749, 3.813, 29.709], [5.728, 5.787, 31.126], [3.823, 5.766, 32.553]]}, "run_times": ["r²SCAN+rVV10 relaxation of a strained layer in VASP, 2 runs (4 to 32 atoms): 43 to 1,713 s each on 16 vCPUs (AMD EPYC).", "r²SCAN and HSE06 levels of a strained layer in VASP, 2 runs (4 to 32 atoms): 32 to 2,712 s each on 16 vCPUs (AMD EPYC, Intel Xeon).", "r²SCAN levels of a strained layer, without and with spin–orbit coupling, in VASP, 2 runs (4 to 32 atoms): 29 to 920 s each on 16 vCPUs (AMD EPYC, Intel Xeon).", "r²SCAN relaxation of the superlattice in VASP (96 atoms): 249 s on 60 vCPUs (Intel Xeon)."]}